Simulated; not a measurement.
{"formula": "Zr6PtC4", "space_group": "Cmcm", "property": "orbital make-up of the electronic states", "method": {"name": "r²SCAN, with Löwdin's projections of the states", "program": "our DFT code", "known_error": "In our tests on 61 crystals, our DFT code and VASP agreed within 0.05 eV on a centre and 1 point on a share nine times in ten, but another choice of orbitals often changes a share by 10 to 60% of itself, and typically moves a centre by 0.1 eV, or by 0.3 for an early metal's d and 0.7 for a metal's p."}, "notes": ["Our DFT code projects the states on free atoms' orbitals, made orthogonal by Löwdin's method, and our own script averages over energy, so counts and shares are approximate.", "A shell's centre is the mean energy of the middle 80% of its filled states, over all its element's atoms, and its marks are the means around their 10% and 90% points. Its count includes its share of the bonds, so a formally empty shell has one too.", "Energies are from the Fermi level, and states are counted down to −12 eV, or −17 for Zr 4d and C 2p. A shell may have gaps between its marks, so its centre is a mean and needn't be a level. Weight in a distant band can pull a mark far out, and the centre too.", "Densities of states are of both spins, and are converged to about 5%, except beside narrow peaks and in dips. Those at the Fermi level are averaged over about 0.1 eV, so beside a steep edge they take in its tail.", "The rest of the states lies in shells that aren't named, such as most elements' outer s, or in no orbital, as between the atoms. Most metals' empty p shells aren't projected on, so their neighbours' counts and shares take in part of that weight.", "These states are calculated without spin–orbit coupling, which would split Pt 5d."], "structure": {"cell": {"a": 3.375, "b": 11.206, "c": 17.711}, "sites": [["Zr", "4a", 0, 0, 0], ["Zr", "4c", 0, 0.1545, 0.25], ["Zr", "8f", 0, 0.2763, 0.5779], ["Zr", "8f", 0, 0.4587, 0.151], ["Pt", "4c", 0, 0.8357, 0.25], ["C", "8f", 0, 0.0896, 0.1218], ["C", "8f", 0, 0.3609, 0.0396]], "relaxed_in": "r²SCAN", "starting_structure": "a calculated one from the Alexandria database"}, "values": {"filled_shells": {"Zr 4d": {"electrons_per_atom": 2.8, "centre_eV": null, "lower_mark_eV": null, "upper_mark_eV": -0.5}, "Pt 5d": {"electrons_per_atom": 8.8, "centre_eV": -4.02, "lower_mark_eV": -4.8, "upper_mark_eV": -2.7}, "C 2p": {"electrons_per_atom": 3.3, "centre_eV": -2.78, "lower_mark_eV": -4.3, "upper_mark_eV": -1.6}}, "states_at_the_fermi_level_per_eV_per_atom": 0.29, "mean_states_per_eV_per_atom_in_ranges_from_the_fermi_level": {"−1.5 to 0 eV": 0.39, "−0.3 to 0 eV": 0.31, "0 to 0.3 eV": 0.29, "0 to 1.5 eV": 0.35}, "shares_at_the_fermi_level_percent": {"Zr 4d": 69, "C 2p": 12, "Pt 5d": 6, "the rest": 13}, "states_at_the_fermi_level_per_eV_per_atom_of_its_element": {"Zr 4d": 0.37, "Pt 5d": 0.18, "C 2p": 0.094}}, "ground_state": {"method": "r²SCAN", "program": "our DFT code", "energy_above_hull_meV_per_atom": 0, "magnetic_order": "none"}, "notes_on_the_results": {"notes": ["Part of Zr 4d lies far down, among the s bands, which pull its lower mark down to −7.5 eV, and can pull its centre too, which comes out at −2.71 eV, so neither is given as a value.", "Within 1.5 eV of the Fermi level the density of states, per eV and atom and averaged over about 0.1 eV, is highest (0.73) at −0.50 eV. It stays above half of that from −0.93 to −0.33 eV. Within 1.5 eV of the Fermi level it is lowest (0.15) at −1.45 eV."]}, "run_times": {"this_property": ["Our DFT code, r²SCAN single point with density of states (22 atoms, 363 k-points, 1,600-point k-mesh for the density of states): 2.7 min on 16 vCPUs (Intel Xeon)."]}}